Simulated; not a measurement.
{"formula": "CrNi4", "space_group": "I4/m", "property": "plasma frequency and Fermi velocity", "method": {"name": "r²SCAN", "program": "The DFT code and BoltzTraP2 26.3.1", "known_error": "In our tests on 28 metals, its plasma frequencies missed the measured ones by 13% in the median and were mostly too high, most of all in the magnets Fe and FeSn, at 1.7 and 2.6 times the measured."}, "notes": ["BoltzTraP2 interpolated the bands from 1898 irreducible k-points. The sums over the Fermi surface are at 300 K, without spin–orbit coupling. The plasma frequency is Drude's, unscreened. All electrons are taken to have one mean free path λ, which isn't calculated. Correlations that make electrons heavier are left out.", "These are the figures of the magnetic order that is given, and can change much with that order.", "The remaining notes are on the crystal's structure and ground state.", "r²SCAN puts the magnetic metals Cr, Fe and Co too low in energy beside many of their compounds, so one that has been made can seem unstable, most of all where that element is among its competing phases.", "r²SCAN can give a metal moments that are too large, or that the real one lacks, and can choose the wrong order."], "structure": {"cell": {"a": 5.565, "c": 3.491}, "sites": [["Cr", "2a", 0, 0, 0], ["Ni", "8h", 0.1982, 0.4007, 0]], "relaxed_in": "r²SCAN", "starting_structure": "a calculated one, made by putting other elements into a structure from the Materials Project or the Crystallography Open Database and relaxing it with the learned potential PET-OMat"}, "values": {"plasma_frequency_eV": 2.82, "rms_fermi_velocity_1e5_m_per_s": 1.55, "resistivity_times_mean_free_path_1e-16_ohm_m2": 10.4, "lowest_plasma_frequency_eV": 2.81, "highest_plasma_frequency_eV": 2.84, "resistivity_times_mean_free_path_along_best_axis_1e-16_ohm_m2": 10.1, "resistivity_times_mean_free_path_along_worst_axis_1e-16_ohm_m2": 10.5}, "ground_state": {"method": "r²SCAN", "program": "dft", "energy_above_hull_meV_per_atom": 45, "magnetic_order": "antiferromagnetic"}, "notes_on_the_results": {"notes": ["The plasma frequency is 2.81 eV in the ab plane and 2.84 along c, with a root mean square of 2.82.", "The resistivity times λ is 10.5 × 10⁻¹⁶ Ω m² in the ab plane and 10.1 along c, with a harmonic mean of 10.4."]}, "run_times": {"this_property": ["r²SCAN single point with band energies, 12 runs (10 atoms, 800 k-points, spin-polarised): from 14 s (bands at 100 k-points) to 27 s (bands at 380 k-points) on 16 vCPUs, summing to 4.1 min.", "BoltzTraP2, band interpolation and Boltzmann transport, 4 runs (10 atoms, 22 bands): from 8 s (100 irreducible k-points) to 33 s (1,898 irreducible k-points) on 4 vCPUs (AMD EPYC), summing to 61 s.", "Together these used 70 vCPU-minutes."]}}